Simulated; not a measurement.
{"formula": "GaSbO3", "space_group": "R-3", "property": "lattice thermal conductivity", "of": {"temperature_K": 600}, "method": {"name": "the phonons' Boltzmann equation with three-phonon, four-phonon and isotope scattering, and wave-like tunnelling between branches, on forces from r²SCAN+rVV10", "program": "The DFT code, phono3py 4.13 and FourPhonon 1.3, with our own scripts for the force constants", "known_error": "In our test of r²SCAN+rVV10 near 300 K on 14 crystals of layers or chains, and none of molecules, it was typically a factor of 1.4 from the measured value, and mostly too high."}, "notes": ["The crystal is taken as perfectly ordered, and any mixing of its elements on one kind of site, as in a solid solution, would usually lower the conductivity, and greatly if their masses differ widely.", "The conductivity is a mean over directions, for the perfect lattice as it is at 0 K, whether or not that survives to this temperature.", "The force constants were fitted to the forces in 142 randomly displaced supercells, with Born charges found by perturbation theory with r²SCAN.", "The strongest bonds set the cubic forces' share, which says little of a loosely held atom.", "The carriers' medians are weighted by the heat that each mode carries, and that of the free path needn't be the product of the other two. These medians follow whichever modes still carry the heat, so more scattering can raise them.", "Branches are counted from the lowest at each wavevector.", "The phonons' mesh has 1,089 wavevectors, and a listed mode's share of the heat is that of all its equivalent wavevectors together. The modes nearest Γ also stand for the longer waves that the mesh misses, so their shares, and those of the lowest frequencies, depend on the mesh.", "Tunnelling between branches is in the conductivity, and is left out of the shares of the heat and of the medians.", "Wavevectors q are in the reciprocal axes of the conventional cell.", "The values leave out spin–orbit coupling.", "The remaining notes are on the crystal's structure and ground state.", "The gap in r²SCAN+rVV10 is typically 20 to 30% too narrow, by our tests."], "caution": "Some of these results are doubtful; see the notes after them.", "structure": {"cell": {"a": 5.007, "c": 20.246}, "sites": [["Ga", "6c", 0, 0, 0.1667], ["Sb", "6c", 0, 0, 0.3995], ["O", "18f", 0.0004, 0.3464, 0.5537]], "relaxed_in": "r²SCAN+rVV10", "starting_structure": "a calculated one from the Open Quantum Materials Database"}, "values": {"conductivity_W_per_m_K": 9.0, "conductivity_by_axis_W_per_m_K": null, "isotopically_pure_conductivity_W_per_m_K": 9.0, "conductivity_in_100_nm_grains_W_per_m_K": 4.9, "frequency_below_which_heat_is_carried_in_100_nm_grains_cm-1": {"50%": 64, "90%": 202}, "percent_of_heat_by_the_lowest_three_branches_in_100_nm_grains": 80, "lattice_thermal_diffusivity_mm2_per_s": 3.4, "isochoric_heat_capacity_MJ_per_m3_K": 2.62, "heat_carriers": {"median_free_path_nm": 76, "median_speed_km_per_s": 3.2, "median_lifetime_ps": 23, "percent_of_heat_capacity_that_carries_half_the_heat": 0.69}, "frequency_below_which_heat_is_carried_cm-1": {"50%": 44, "90%": 140}, "percent_of_heat_by_frequency_cm-1": {"0 to 25": 15, "25 to 50": 46, "50 to 75": 16, "75 to 100": 8, "100 to 125": 5, "125 to 150": 2, "150 to 175": 2, "175 to 200": 2, "200 to 225": 1, "over 225": 5}, "percent_of_heat_by_branch": {"1": 19, "2": 26, "3": 44, "4": 1, "5": 0, "6": 0, "7 to 30": 9}, "modes_that_carry_the_most_heat": [{"branch": 3, "at": "q = (1/11, 0, 0)", "equivalent_wavevectors": 6, "frequency_cm-1": 41, "speed_km_per_s": 5.7, "lifetime_ps": 48, "percent_of_heat": 6.0}, {"branch": 3, "at": "q = (1/11, 0, 1/3)", "equivalent_wavevectors": 6, "frequency_cm-1": 42, "speed_km_per_s": 5.5, "lifetime_ps": 44, "percent_of_heat": 4.2}, {"branch": 3, "at": "q = (0, 1/11, 1/3)", "equivalent_wavevectors": 6, "frequency_cm-1": 42, "speed_km_per_s": 5.5, "lifetime_ps": 44, "percent_of_heat": 4.2}, {"branch": 2, "at": "q = (1/11, 0, 0)", "equivalent_wavevectors": 6, "frequency_cm-1": 24, "speed_km_per_s": 3.5, "lifetime_ps": 66, "percent_of_heat": 3.1}, {"branch": 3, "at": "q = (0, 0, 1/3)", "equivalent_wavevectors": 2, "frequency_cm-1": 12, "speed_km_per_s": 2.0, "lifetime_ps": 620, "percent_of_heat": 2.7}, {"branch": 3, "at": "q = (1/11, 0, 2/3)", "equivalent_wavevectors": 6, "frequency_cm-1": 44, "speed_km_per_s": 5.1, "lifetime_ps": 36, "percent_of_heat": 2.4}, {"branch": 3, "at": "q = (0, 1/11, 2/3)", "equivalent_wavevectors": 6, "frequency_cm-1": 43, "speed_km_per_s": 5.1, "lifetime_ps": 35, "percent_of_heat": 2.3}, {"branch": 2, "at": "q = (0, 1/11, 1/3)", "equivalent_wavevectors": 6, "frequency_cm-1": 26, "speed_km_per_s": 3.4, "lifetime_ps": 60, "percent_of_heat": 2.1}], "heat_capacity_weighted_anharmonic_linewidth_percent_of_frequency": 3.1, "cubic_forces_at_classical_thermal_displacements_percent_of_harmonic": 22, "four_phonon_percent_of_heat_carrying_phonons_scattering": 7, "tunnelling_percent_of_conductivity": 4}, "ground_state": {"method": "r²SCAN+rVV10", "program": "dft", "energy_above_hull_meV_per_atom": 23, "magnetic_order": "none"}, "notes_on_the_results": {"notes": ["The values by direction aren't settled, since the mesh of phonons is too coarse for them.", "The conductivity would be 14% higher without four-phonon scattering, and 9% lower in the relaxation-time approximation.", "Our own correction for the longest sound waves, which phono3py's mesh samples poorly, gives 12% of the conductivity.", "The grains' walls are taken to scatter every phonon. The conductivity in grains includes 0.33 W/(m K) of tunnelling, which was calculated again with the walls' scattering added to the modes' widths.", "Tunnelling isn't calculated again for the mean values without four-phonon scattering and with one isotope of each element, but is held at 0.34 W/(m K).", "By the fitted force constants, the lowest optical mode at Γ is 136 cm⁻¹, moving the atoms mostly perpendicular to c, with 90% of its kinetic energy on Sb; and the lowest mode of the waves that double the cell, at q = (0, 0, 3/2), is 25 cm⁻¹, moving the atoms mostly perpendicular to c, with 50% of its kinetic energy on Sb, 30% on Ga and 20% on O. Under 40 cm⁻¹ the fit can be off by tens of cm⁻¹, and can hide a weak instability. A mode can be low because its atoms are heavy, so these shares needn't show which atom is held most loosely.", "A separate calculation of its harmonic spectrum, by frozen waves, found no imaginary mode at its own wavevectors."]}, "run_times": {"this_property": ["Drawing of randomly displaced supercells: 2 s on 4 vCPUs (AMD EPYC).", "r²SCAN+rVV10 single point, 72 runs: from 9 s (30 atoms, 2×2×2 k-mesh) to 21 s (50 atoms, 4 k-points) on 4 vCPUs (AMD EPYC), summing to 16 min.", "r²SCAN+rVV10 single point, 74 runs: from 4 s (50 atoms, 6 k-points) to 12 s (50 atoms, 12 k-points) on 16 vCPUs (AMD EPYC), summing to 9.7 min.", "r²SCAN DFPT permittivity and Born charges with their ground state (10 atoms, 81 k-points, further k-points of its own for the field's response): 10 s on 16 vCPUs (AMD EPYC).", "phono3py and FourPhonon, phonon Boltzmann transport with three-phonon scattering and randomly sampled four-phonon processes, after a fit of force constants to given forces (10 atoms, 1,089 three-phonon q-points): 7.1 min on 16 vCPUs (AMD EPYC).", "Together these used 5.6 vCPU-hours."]}}